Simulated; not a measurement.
{"subject": "A step of wet etching: the Si–O bond of Si(OSiH₃)₂Cl–OSiH₃, attacked in water by OH⁻, with 3 further water molecules", "context": "The cluster is a free molecule that stands for one site of SiO₂, with no lattice to hold it. The etchant is met in TMAH, KOH and ammonia baths. Clusters and etchants are crossed systematically, so this needn't be a workable etch, and one step's rate isn't a film's etch rate.", "cluster_smiles": "[SiH3]O[Si:1](Cl)(O[SiH3])[O:2][SiH3]", "etchant_smiles": "[OH-:3]", "numbered_atoms": "1 is the centre, 2 leaves it, and 3 or an atom like it attacks. Protons on N, O, S and halogens are free to move, so the names are of the starting forms.", "total_charge": -1, "method": {"search": "A learned potential (OrbMol-v2), with a correction for the solvent that we fitted to DFT, searched at random for the complexes, intermediates and saddles, with protons passing directly or by way of the other molecules. It kept only paths on which the named etchant breaks the named bond, though a water may bind the centre too, and which leave the cluster's other bonds whole. So an attack by another of the molecules, on another bond or on a capping group may be faster. Most of that search ran on a quicker network that we taught to copy the potential, which then refined the lowest. All structures are closed shells, so no path by way of radicals, or of the solid's own electrons and holes, was searched.", "structures_and_vibrations": "B3LYP-D4 in PySCF, in a C-PCM continuum of water with SMD's radii (but at least 2 Å for metals), then converged the lowest candidates, followed each saddle downhill to both its ends by relaxations in short steps, and gave the vibrations, by differences of its forces. Its basis is def2-SVP on H to F, and def2-TZVP on heavier atoms without the main groups' f functions, with diffuse functions on N, chalcogens and halogens. Every structure, vibration and energy here is from DFT or beyond. ", "energies": "Final energies are single points by PySCF, in the def2-TZVPD basis with density fitting, in SMD's continuum of water at 25 °C, with SMD18's radii for Br and I and at least 2 Å for each metal. Elements past Kr have def2's scalar-relativistic core potentials, and there is no other relativity, no spin–orbit coupling and no counterpoise correction. The second continuum is C-PCM, with 1.2 times the van der Waals radii (1.32 Å for H, and at least 2.4 Å for metals) and no surface tensions. The values in a vacuum are on the same structures. There most ions with two or more negative charges don't bind their last electrons, which only the basis holds in. CCSD(T) is a composite estimate of its basis limit in a vacuum, with ωB97M-V's solvation energy added: Hartree–Fock in quadruple zeta, MP2's correlation extrapolated from triple and quadruple zeta (both by PySCF), and Psi4's DLPNO-CCSD(T) less its local MP2 in triple zeta, with its normal cut-offs, but for a tight one on pairs and looser ones on triples. The bases are jun-cc-pV(n+d)Z for H, B to F and Al to Cl, cc-pwCVnZ for the d block, and aug-cc-pwCVnZ less its highest diffuse shell for the heavier p block, with core potentials from Cu on. The d block's outer cores and the heavier p block's d shells are correlated, and other cores are frozen. On 14 small reactions of ours, the local approximation was 0.014 eV (0.6% of their mean size) from canonical CCSD(T) on average, and at most 0.04 eV (3%), and bound every complex a little too weakly.", "charges_and_bond_orders": "Charges, Wiberg's bond orders (both in intrinsic atomic orbitals) and frontier levels are ωB97M-V's in SMD. Atoms are numbered by their lines in that point's own structure, and angles are in degrees.", "free_energies": "A free energy adds to each method's energy the zero-point and thermal terms of a rigid rotor and harmonic oscillator, with Grimme's free-rotor entropy for soft modes, at 1 mol/L. Each state is the lowest arrangement that was found for it, with no symmetry number or entropy of conformers, so values are for one bond. Changes of conformer and of hydrogen bonds, the moves of protons away from an intermediate's centre or within the reactants' and products' complexes, and a metal's uptake of water are all taken to be fast.", "barriers_and_rates": "The barrier is the largest rise in free energy along the path, from the separate reactants, their complex, or any intermediate that is reached before that rise's top. B3LYP-D4, with estimated thermal terms, judges which minima off the path are so reached. But where such a minimum seemed deep enough to raise the barrier, and its way in lay within about 30 kJ/mol of that top, ωB97M-V at 25 °C settles it for all methods. Every method's barrier is along the path that is lowest by ωB97M-V, which needn't be its own lowest. Rates are Eyring's, with no tunnelling or recrossing. The continuum is that of pure water at 25 °C at every temperature, which is a rough stand-in for a hot or concentrated bath, and its own entropy is counted in the energy. Bringing molecules together costs a gas's entropy here, so a barrier from the separate reactants probably grows too fast with temperature, by roughly 15 kJ/mol in 100 K, and these rates give no reliable activation energy."}, "known_errors": "These calculations missed their check against measurements, in every method. On 31 measured rates of molecules in water, ωB97M-V's barriers are 13 kJ/mol (17%) off on average, which is over a hundredfold in rate. It orders 49 of 53 clearly different pairs of molecules' rates rightly, but its differences are about as far off as the measured ones are large. Against 19 etch rates of Si, Ge and their compounds, each taken as one site's barrier, it's 27 kJ/mol (30%) off, and orders only 16 of 21 clear pairs rightly, so it doesn't predict selectivities. Its 22 activation energies are 30 kJ/mol (51%) too low on average. No molecule tested an oxidation, fluoride's attack on Si, or any bond of Si or Ge but Si–O, and nothing tested HfO₂, ZrO₂, a low-k film or any III–V compound but AlN. For Si–O bonds, ωB97M-V's barriers are 13 kJ/mol (19%) too high on average for four methylsiloxanes with H₃O⁺ and OH⁻, but 30 (30%) too low against six etch rates of silica. Water's own path also runs in such a bath, so a barrier above water's doesn't mean that this etchant slows the step. In our own tests, three new searches in place of the one, with an earlier and less thorough way of following them up, moved 102 barriers by 4 kJ/mol (6%) on average, 13 of them by over 10, and by at most 26. Converging and vibrating the structures again in a triple-zeta basis on every atom moved 21 smaller cases' barriers by 1.2 kJ/mol (1.4%) on average, and by at most 4. The forces leave out the grid's response. Adding it, on a finer grid, moved 34 structures' free energies by 0.3 kJ/mol on average (0.4% of a typical barrier), and by at most 3.", "separate_reactants": {"about": "The zero of every level is the cluster alone at 1 mol/L, and the etchant together with its waters at 1 mol/L, each in the continuum.", "cluster": {"centre": "Si3", "centre's_charge": 1.79, "centre's_neighbours": [{"atoms": "Si3–O7", "group": "O(Si), which leaves", "length_ang": 1.606, "bond_order": 0.75, "charge": -1.01, "hydrogen_bonds_accepted": 0}, {"atoms": "Si3–O2", "group": "O(Si)", "length_ang": 1.607, "bond_order": 0.74, "charge": -1.01, "hydrogen_bonds_accepted": 0, "angle_from_the_leaving_atom": 111}, {"atoms": "Si3–Cl4", "group": "Cl", "length_ang": 2.071, "bond_order": 0.84, "charge": -0.37, "hydrogen_bonds_accepted": 0, "angle_from_the_leaving_atom": 109}, {"atoms": "Si3–O5", "group": "O(Si)", "length_ang": 1.607, "bond_order": 0.75, "charge": -1.01, "hydrogen_bonds_accepted": 0, "angle_from_the_leaving_atom": 109}], "highest_filled_eV": -11.166, "lowest_empty_eV": 0.632, "imaginary_modes_counted_as_real_per_cm": ["17i", "7i"]}, "etchant_with_its_waters": {"molecules": "OH⁻ + 3 H₂O", "highest_filled_eV": -9.85}}, "mechanism": "associative: the centre takes a new group, and the bond breaks afterwards", "lowest_path_found": [{"point": "the reactants' complex", "molecules": "Si₄H₉O₃Cl + OH⁻ + 3 H₂O", "free_energy_at_25_C_kJ_per_mol": {"ωB97M-V": 42.2, "PBE0-D3(BJ)": 45.4, "r²SCAN-D4": 39.6, "LC-ωPBE-D3(BJ)": 45.1, "ωB97M-V in C-PCM": 48.1}, "energy_without_thermal_terms_by_ωB97M-V_kJ_per_mol": -29.5, "centre": "Si3", "centre's_charge": 1.78, "centre's_neighbours": [{"atoms": "Si3–O7", "group": "O(Si), which leaves", "length_ang": 1.609, "bond_order": 0.75, "charge": -1.0, "hydrogen_bonds_accepted": 0}, {"atoms": "Si3–O2", "group": "O(Si)", "length_ang": 1.596, "bond_order": 0.76, "charge": -1.0, "hydrogen_bonds_accepted": 0, "angle_from_the_leaving_atom": 109}, {"atoms": "Si3–Cl4", "group": "Cl", "length_ang": 2.072, "bond_order": 0.84, "charge": -0.36, "hydrogen_bonds_accepted": 0, "angle_from_the_leaving_atom": 109}, {"atoms": "Si3–O5", "group": "O(Si)", "length_ang": 1.616, "bond_order": 0.73, "charge": -1.01, "hydrogen_bonds_accepted": 1, "angle_from_the_leaving_atom": 110}]}, {"point": "saddle 1", "what": "Between the two ends of its descents, Si3–O9 forms and H28 moves from O9 to O12.", "unstable_mode_per_cm": "146i", "that_mode_mostly_changes": ["Si3–O9"], "free_energy_at_25_C_kJ_per_mol": {"ωB97M-V": 59.6, "PBE0-D3(BJ)": 66.0, "r²SCAN-D4": 58.3, "LC-ωPBE-D3(BJ)": 65.4, "ωB97M-V in C-PCM": 59.7}, "energy_without_thermal_terms_by_ωB97M-V_kJ_per_mol": -15.5, "centre": "Si3", "centre's_charge": 1.73, "centre's_neighbours": [{"atoms": "Si3–O7", "group": "O(Si), which leaves", "length_ang": 1.662, "bond_order": 0.66, "charge": -1.02, "hydrogen_bonds_accepted": 0}, {"atoms": "Si3–O2", "group": "O(Si)", "length_ang": 1.627, "bond_order": 0.73, "charge": -1.0, "hydrogen_bonds_accepted": 0, "angle_from_the_leaving_atom": 101}, {"atoms": "Si3–Cl4", "group": "Cl", "length_ang": 2.085, "bond_order": 0.83, "charge": -0.37, "hydrogen_bonds_accepted": 0, "angle_from_the_leaving_atom": 99}, {"atoms": "Si3–O5", "group": "O(Si)", "length_ang": 1.627, "bond_order": 0.72, "charge": -1.0, "hydrogen_bonds_accepted": 0, "angle_from_the_leaving_atom": 100}, {"atoms": "Si3–O9", "group": "OH₂", "length_ang": 2.376, "bond_order": 0.19, "charge": -0.78, "hydrogen_bonds_accepted": 0, "angle_from_the_leaving_atom": 179}], "other_changing_bonds": [{"atoms": "O9–H28", "length_ang": 1.046, "bond_order": 0.62}, {"atoms": "O12–H28", "length_ang": 1.486, "bond_order": 0.23}], "other_imaginary_modes_counted_as_real_per_cm": ["9i"]}, {"point": "intermediate 1", "what": "an adduct", "molecules": "Si₄H₁₀O₄Cl⁻ + 3 H₂O", "free_energy_at_25_C_kJ_per_mol": {"ωB97M-V": -11.9, "PBE0-D3(BJ)": -2.5, "r²SCAN-D4": -8.1, "LC-ωPBE-D3(BJ)": -4.2, "ωB97M-V in C-PCM": -17.8}, "energy_without_thermal_terms_by_ωB97M-V_kJ_per_mol": -100.6, "centre": "Si3", "centre's_charge": 1.72, "centre's_neighbours": [{"atoms": "Si3–O7", "group": "O(Si), which leaves", "length_ang": 1.743, "bond_order": 0.55, "charge": -1.0, "hydrogen_bonds_accepted": 1}, {"atoms": "Si3–O2", "group": "O(Si)", "length_ang": 1.739, "bond_order": 0.57, "charge": -1.02, "hydrogen_bonds_accepted": 0, "angle_from_the_leaving_atom": 178}, {"atoms": "Si3–Cl4", "group": "Cl", "length_ang": 2.195, "bond_order": 0.68, "charge": -0.45, "hydrogen_bonds_accepted": 0, "angle_from_the_leaving_atom": 88}, {"atoms": "Si3–O5", "group": "O(Si)", "length_ang": 1.678, "bond_order": 0.65, "charge": -1.01, "hydrogen_bonds_accepted": 0, "angle_from_the_leaving_atom": 90}, {"atoms": "Si3–O9", "group": "OH", "length_ang": 1.684, "bond_order": 0.68, "charge": -0.87, "hydrogen_bonds_accepted": 1, "angle_from_the_leaving_atom": 89}]}, {"point": "saddle 2", "what": "Between the two ends of its descents, Si3–O7 breaks and H25 moves from O11 to O7.", "unstable_mode_per_cm": "167i", "that_mode_mostly_changes": ["Si3–O7"], "free_energy_at_25_C_kJ_per_mol": {"ωB97M-V": 28.5, "PBE0-D3(BJ)": 36.9, "r²SCAN-D4": 29.9, "LC-ωPBE-D3(BJ)": 38.6, "ωB97M-V in C-PCM": 27.0}, "energy_without_thermal_terms_by_ωB97M-V_kJ_per_mol": -63.0, "centre": "Si3", "centre's_charge": 1.73, "centre's_neighbours": [{"atoms": "Si3–O7", "group": "O(Si), which leaves", "length_ang": 2.401, "bond_order": 0.18, "charge": -1.05, "hydrogen_bonds_accepted": 1}, {"atoms": "Si3–O2", "group": "O(Si)", "length_ang": 1.635, "bond_order": 0.71, "charge": -1.0, "hydrogen_bonds_accepted": 1, "angle_from_the_leaving_atom": 79}, {"atoms": "Si3–Cl4", "group": "Cl", "length_ang": 2.092, "bond_order": 0.81, "charge": -0.37, "hydrogen_bonds_accepted": 0, "angle_from_the_leaving_atom": 85}, {"atoms": "Si3–O5", "group": "O(Si)", "length_ang": 1.65, "bond_order": 0.68, "charge": -1.02, "hydrogen_bonds_accepted": 0, "angle_from_the_leaving_atom": 173}, {"atoms": "Si3–O11", "group": "OH", "length_ang": 1.641, "bond_order": 0.76, "charge": -0.88, "hydrogen_bonds_accepted": 1, "angle_from_the_leaving_atom": 75}]}, {"point": "the products' complex", "molecules": "Si₃H₆O₃Cl⁻ + SiH₄O + 3 H₂O", "free_energy_at_25_C_kJ_per_mol": {"ωB97M-V": -20.8, "PBE0-D3(BJ)": -20.8, "r²SCAN-D4": -23.2, "LC-ωPBE-D3(BJ)": -17.3, "ωB97M-V in C-PCM": -22.1}, "energy_without_thermal_terms_by_ωB97M-V_kJ_per_mol": -94.4, "centre": "Si3", "centre's_charge": 1.73, "centre's_neighbours": [{"atoms": "Si3–O7", "group": "OH(Si), which leaves", "length_ang": 3.551, "bond_order": 0, "charge": -0.92, "hydrogen_bonds_accepted": 1}, {"atoms": "Si3–O2", "group": "O(Si)", "length_ang": 1.628, "bond_order": 0.71, "charge": -1.01, "hydrogen_bonds_accepted": 0}, {"atoms": "Si3–Cl4", "group": "Cl", "length_ang": 2.098, "bond_order": 0.79, "charge": -0.4, "hydrogen_bonds_accepted": 0}, {"atoms": "Si3–O5", "group": "O(Si)", "length_ang": 1.631, "bond_order": 0.7, "charge": -1.01, "hydrogen_bonds_accepted": 0}, {"atoms": "Si3–O9", "group": "O", "length_ang": 1.58, "bond_order": 0.94, "charge": -1.02, "hydrogen_bonds_accepted": 3}]}], "barrier": {"at_25_C_kJ_per_mol": {"ωB97M-V": 59.6, "PBE0-D3(BJ)": 66.0, "r²SCAN-D4": 58.3, "LC-ωPBE-D3(BJ)": 65.4, "ωB97M-V in C-PCM": 59.7}, "range_over_the_methods_kJ_per_mol": 7.7, "that_range_as_percent_of_ωB97M-V's_barrier": 13, "by_ωB97M-V_it_runs": "from the separate reactants to saddle 1", "its_parts_by_ωB97M-V_kJ_per_mol": {"energy_in_a_vacuum": -72.0, "the_continuum": 56.5, "zero_point_energy": 11.2, "thermal_enthalpy": -4.3, "minus_T_times_entropy": 68.2}, "the_same_rise_by_the_structures'_B3LYP-D4_kJ_per_mol": 68.6}, "rates": [{"celsius": 25, "barrier_by_ωB97M-V_kJ_per_mol": 59.6, "log10_of_the_rate_per_second_with_1_mol_per_L_of_etchant": {"ωB97M-V": 2.4, "PBE0-D3(BJ)": 1.2, "r²SCAN-D4": 2.6, "LC-ωPBE-D3(BJ)": 1.3, "ωB97M-V in C-PCM": 2.3}, "log10_of_the_dilute_rate_constant_from_the_separate_reactants_by_ωB97M-V_L_per_mol_s": 2.4}, {"celsius": 80, "barrier_by_ωB97M-V_kJ_per_mol": 71.6, "log10_of_the_rate_per_second_with_1_mol_per_L_of_etchant": {"ωB97M-V": 2.3, "PBE0-D3(BJ)": 1.3, "r²SCAN-D4": 2.5, "LC-ωPBE-D3(BJ)": 1.4, "ωB97M-V in C-PCM": 2.3}}], "net_reaction": {"about": "That bond's reaction with the neutral reagent, between separate molecules in the continuum with no explicit water, each at 1 mol/L but for water, which is pure. Against eight measured equilibria, ωB97M-V's net reactions are 28 kJ/mol (109%) too favourable for the four in which HF replaces a borate's OH, and 6 (47%) off on average for the rest.", "smiles": "O + [SiH3]O[Si](Cl)(O[SiH3])O[SiH3] >> O[SiH3] + O[Si](Cl)(O[SiH3])O[SiH3]", "free_energy_at_25_C_kJ_per_mol": {"ωB97M-V": 7.6, "PBE0-D3(BJ)": 8.4, "r²SCAN-D4": 6.4, "LC-ωPBE-D3(BJ)": 10.5, "CCSD(T)": 10.2, "ωB97M-V in C-PCM": 8.2}, "energy_without_thermal_terms_by_ωB97M-V_kJ_per_mol": 18.1}, "other_saddles_or_held_points": {"about": "These are the structures' own B3LYP-D4 energies, with no thermal terms, above the reactants' complex. None is on the paths above.", "list": [{"between": ["intermediate 1", "an adduct"], "is_a_saddle": true, "energy_kJ_per_mol": 22.6, "changing_bonds_ang": ["O–H 1.05", "O–H 1.13", "O–H 1.46", "O–H 1.32"]}, {"between": ["the reactants' complex", "an adduct"], "is_a_saddle": true, "energy_kJ_per_mol": 35.1, "changing_bonds_ang": ["Si–O 2.33"]}]}, "starts_in_the_search": 8052, "series": ["Si(OSiH₃)₂R–OSiH₃, in which what changes is the group R on the centre", "Si(OSiH₃)₂Cl–OSiH₃ with each etchant"], "structures_ang": {"the separate cluster": ["Si -2.147 -0.123 1.710", "O -0.904 -0.178 0.624", "Si 0.536 0.230 0.038", "Cl 1.531 1.336 1.479", "O 0.398 1.128 -1.287", "Si -0.341 2.349 -2.125", "O 1.414 -1.072 -0.302", "Si 2.034 -2.541 0.139", "H -3.301 0.547 1.069", "H -2.501 -1.512 2.077", "H -1.717 0.632 2.909", "H 0.199 3.647 -1.661", "H -0.042 2.149 -3.559", "H -1.802 2.292 -1.888", "H 2.637 -3.148 -1.068", "H 3.063 -2.338 1.184", "H 0.944 -3.398 0.659"], "the reactants' complex": ["Si 0.985 2.573 -1.505", "O 0.127 1.777 -0.345", "Si -0.311 1.104 1.035", "Cl -0.385 2.578 2.489", "O 0.735 -0.023 1.533", "Si 2.286 -0.295 2.069", "O -1.777 0.461 0.874", "Si -2.992 -0.451 1.542", "O 2.330 -0.697 -1.516", "O -2.144 0.235 -2.258", "O -0.448 -2.619 0.327", "O -0.139 -1.417 -1.976", "H 0.853 1.841 -2.781", "H 0.416 3.934 -1.643", "H 2.405 2.663 -1.100", "H 2.299 -0.167 3.544", "H 2.659 -1.667 1.669", "H 3.201 0.700 1.467", "H -2.438 -1.313 2.610", "H -4.000 0.473 2.111", "H -3.595 -1.263 0.466", "H 2.722 -1.447 -1.048", "H -2.227 0.628 -1.377", "H -1.364 -0.412 -2.162", "H -0.341 -2.170 -0.579", "H -0.081 -1.973 0.949", "H -0.148 -2.068 -2.691", "H 1.373 -0.985 -1.705"], "saddle 1": ["Si -2.394 -0.192 -1.240", "O -1.224 0.549 -0.333", "Si -0.627 0.307 1.162", "Cl -1.023 1.830 2.529", "O 0.788 -0.476 1.339", "Si 2.365 -0.243 1.780", "O -1.681 -0.847 1.726", "Si -1.548 -2.323 2.438", "O 0.913 1.929 0.360", "O 1.189 -1.453 -1.758", "O -0.117 2.416 -3.524", "O 1.548 1.139 -1.959", "H -2.273 0.344 -2.614", "H -2.199 -1.660 -1.257", "H -3.737 0.126 -0.699", "H 2.820 -1.525 2.367", "H 3.203 0.075 0.604", "H 2.469 0.827 2.797", "H -0.770 -2.233 3.699", "H -2.919 -2.796 2.740", "H -0.885 -3.290 1.529", "H 0.493 2.795 0.258", "H 0.963 -1.591 -0.828", "H 1.344 -0.454 -1.834", "H 0.534 1.911 -2.930", "H -0.896 1.844 -3.576", "H 2.467 1.353 -2.171", "H 1.197 1.637 -0.603"], "intermediate 1": ["Si 2.845 0.275 2.745", "O 1.390 0.148 2.024", "Si 0.617 -0.140 0.493", "Cl 2.579 -0.524 -0.415", "O -0.244 -1.434 1.124", "Si -0.271 -2.118 2.621", "O -0.097 -0.417 -1.072", "Si -1.094 -1.624 -1.562", "O -0.012 1.422 0.465", "O 0.514 1.337 -3.034", "O -2.151 1.932 -3.342", "O -2.559 1.941 -0.546", "H 2.607 0.595 4.177", "H 3.628 -0.986 2.686", "H 3.672 1.365 2.163", "H -0.774 -1.181 3.655", "H -1.206 -3.268 2.534", "H 1.061 -2.629 3.027", "H -1.343 -1.399 -3.010", "H -2.407 -1.613 -0.870", "H -0.482 -2.969 -1.409", "H 0.232 1.934 1.250", "H 0.369 0.703 -2.284", "H 0.972 2.093 -2.638", "H -2.545 1.146 -3.751", "H -1.181 1.738 -3.305", "H -2.460 1.928 -1.522", "H -1.659 1.746 -0.204"], "saddle 2": ["Si -0.097 1.815 1.219", "O 0.473 0.270 0.978", "Si -0.188 -1.155 0.525", "Cl -1.821 -1.678 1.723", "O 0.955 -2.222 1.053", "Si 1.963 -2.430 2.334", "O -1.687 0.412 -0.506", "Si -3.289 0.574 -0.404", "O 1.669 -0.167 -2.629", "O -0.499 1.529 -2.587", "O -0.282 -1.642 -1.039", "O 3.116 0.539 -0.349", "H -0.076 2.642 -0.003", "H 0.902 2.399 2.155", "H -1.408 1.842 1.896", "H 3.041 -1.411 2.322", "H 1.212 -2.320 3.610", "H 2.560 -3.781 2.226", "H -4.031 -0.682 -0.733", "H -3.767 0.998 0.947", "H -3.787 1.612 -1.362", "H 0.949 0.512 -2.673", "H -0.965 1.151 -1.778", "H -0.275 2.440 -2.345", "H -0.955 -1.081 -1.472", "H 1.215 -0.921 -2.209", "H 2.669 0.327 -1.202", "H 2.404 0.428 0.303"], "the products' complex": ["Si 1.129 0.329 -3.376", "O 1.156 1.129 -1.934", "Si 0.404 1.377 -0.512", "Cl -0.151 3.401 -0.514", "O 1.546 1.226 0.643", "Si 1.854 1.238 2.263", "O -0.300 -2.003 0.316", "Si 1.298 -2.408 0.274", "O -0.859 0.457 -0.277", "O -1.765 -1.723 2.733", "O -2.378 0.885 1.884", "O -2.679 0.253 -2.250", "H 0.482 1.184 -4.400", "H 0.381 -0.943 -3.247", "H 2.529 0.052 -3.770", "H 1.772 2.629 2.773", "H 3.221 0.710 2.467", "H 0.871 0.391 2.977", "H 2.018 -1.927 1.482", "H 1.380 -3.887 0.227", "H 1.962 -1.831 -0.923", "H -0.545 -1.048 0.069", "H -1.233 -1.958 1.945", "H -2.055 -0.805 2.532", "H -1.843 0.768 1.050", "H -3.292 1.000 1.583", "H -2.010 0.340 -1.519", "H -2.893 1.165 -2.493"]}, "run_times": ["search by a learned potential (OrbMol-v2) plus a model of solvation (28 atoms): 596 s on 32 vCPUs (AMD EPYC).", "convergence of saddles, with the descents to their ends, by B3LYP-D4 in C-PCM water, in PySCF, 4 runs (28 atoms): 696 to 963 s each on 16 vCPUs (AMD EPYC, Intel Xeon).", "relaxation of the lowest candidates by B3LYP-D4 in C-PCM water, in PySCF, 3 runs (28 atoms): 560 to 629 s each on 16 vCPUs (AMD EPYC, Intel Xeon).", "vibrations by B3LYP-D4 in C-PCM water, in PySCF, 5 runs (28 atoms): 816 to 954 s each on 32 vCPUs (AMD EPYC, Intel Xeon).", "def2-TZVPD single points in PySCF, in four functionals in SMD water, and in ωB97M-V also in C-PCM and a vacuum, 7 runs (28 atoms): 528 to 670 s each on 8 vCPUs (AMD EPYC, Intel Xeon).", "search by a learned potential (OrbMol-v2) plus a model of solvation, 3 runs (11 to 17 atoms): 133 to 298 s each on 16 vCPUs (AMD EPYC).", "relaxation of the lowest candidates by B3LYP-D4 in C-PCM water, in PySCF, 2 runs (14 to 17 atoms): 153 to 188 s each on 8 vCPUs (AMD EPYC).", "vibrations by B3LYP-D4 in C-PCM water, in PySCF, 2 runs (14 to 17 atoms): 212 to 233 s each on 16 vCPUs (AMD EPYC).", "relaxation of the lowest candidates by B3LYP-D4 in C-PCM water, in PySCF, 3 runs (3 to 11 atoms): 17 to 108 s each on 4 vCPUs (AMD EPYC).", "vibrations by B3LYP-D4 in C-PCM water, in PySCF, 3 runs (3 to 11 atoms): 7 to 101 s each on 4 vCPUs (AMD EPYC).", "search by a learned potential (OrbMol-v2) plus a model of solvation, 2 runs (3 to 6 atoms): 10 to 18 s each on 4 vCPUs (AMD EPYC).", "def2-TZVPD single points in PySCF, in four functionals in SMD water, and in ωB97M-V also in C-PCM and a vacuum, 5 runs (3 to 17 atoms): 18 to 267 s each on 4 vCPUs (AMD EPYC, Intel Xeon)."]}